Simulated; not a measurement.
{"formula": "MgSbF5", "space_group": "P2_1/c", "property": "effective masses", "method": {"name": "r²SCAN without spin–orbit coupling or phonons, as the bare bands' conductivity masses, averaged over each edge's carriers at 300 K", "program": "The DFT code and BoltzTraP2 26.3.1", "known_error": "We have no test on bands as narrow as its holes', whose masses depend strongly on the functional, and whose real carriers often hop as small polarons, while in our tests the electrons' masses of 12 semiconductors were 8% off HSE06's."}, "notes": ["A carrier's mass is the harmonic mean over directions.", "The distance to the next band is the least at one k-point, among the states within 0.1 eV of the edge.", "Spin–orbit coupling on its heavy atoms can change the masses markedly.", "Coordinates of k are in the reciprocal axes of the conventional cell.", "The remaining notes are on the crystal's structure and ground state.", "The gap of a halide in r²SCAN is typically 25 to 35% too narrow, by our tests."], "caution": "The crystal's structure or ground state is in some doubt; see the notes after the results.", "values": {"electron_mass_mₑ": 0.95, "electron_masses_by_direction_mₑ": {"at 19° from the normal to the ab plane": 0.87, "along b": 0.98, "at 19° from a": 1.0}, "electron_density_of_states_mass_mₑ": 0.93, "effective_density_of_conduction_states_at_300_K_per_cm3": 2.3e+19, "conduction_bottom_at": "zone-boundary point k = (0.5, 0, 0)", "distance_to_the_next_conduction_band_eV": 0.51, "hole_mass_mₑ": 3.2, "hole_masses_by_direction_mₑ": {"at 7° from c": 1.4, "along b": 9.4, "at 7° from the normal to the bc plane": 9.9}, "hole_density_of_states_mass_mₑ": 6.6, "effective_density_of_valence_states_at_300_K_per_cm3": 4.2e+20, "valence_top_at": "zone-boundary point k = (0.5, 0, 0)", "distance_to_the_next_valence_band_eV": 0.0}, "structure": {"cell": {"a": 5.575, "b": 9.967, "c": 8.055, "beta": 121}, "sites": [["Mg", "4e", 0.0299, 0.0255, 0.3115], ["Sb", "4e", 0.4465, 0.723, 0.6707], ["F", "4e", 0.1354, 0.6031, 0.0347], ["F", "4e", 0.1929, 0.6748, 0.391], ["F", "4e", 0.2099, 0.5657, 0.6888], ["F", "4e", 0.3116, 0.0803, 0.8456], ["F", "4e", 0.3418, 0.1532, 0.4399]], "relaxed_in": "r²SCAN", "starting_structure": "a calculated one from the Materials Project"}, "ground_state": {"method": "r²SCAN", "program": "dft", "energy_above_hull_meV_per_atom": 39, "magnetic_order": "none"}, "notes_on_the_results": {"notes": ["The remaining notes are on the crystal's structure and ground state.", "Learned potentials relaxed some other structures of this formula and put them higher, and DFT didn't calculate them, so one may still be lower."]}, "run_times": {"this_property": ["r²SCAN single point with band energies, 5 runs (28 atoms, 24 k-points): from 11 s (bands at 52 k-points) to 48 s (bands at 320 k-points) on 16 vCPUs (AMD EPYC), summing to 2.6 min.", "r²SCAN single point with band energies (28 atoms, 24 k-points, bands at 1 k-point): 16 s on 4 vCPUs (AMD EPYC).", "BoltzTraP2, band interpolation and Boltzmann transport (28 atoms, 6 bands, 562 irreducible k-points): 5 s on 4 vCPUs (AMD EPYC).", "Together these used 43 vCPU-minutes."]}}